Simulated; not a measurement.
{"material": "amorphous Nd₀.₇Al₀.₃O₁.₅ on 4H-SiC", "family": "amorphous insulators on GaN and silicon carbide", "design": {"channel": "4H-SiC", "host": "Nd", "guest": "Al", "share": 0.3, "nitrogen": 0}, "what": "one cell of amorphous Nd₀.₇Al₀.₃O₁.₅", "formula": "Al12Nd28O60", "method": "Quenched from the melt with the learned potential PET-MAD, which also gave the vibrations, and relaxed with its cell in r²SCAN (our DFT code). The gap with vibrations is from one snapshot, so its difference from the gap at rest is noisy. A gap is at Γ. It passes over one filled level for every 20 anions, and up to as many empty ones that are spread over fewer than ten atoms. The optical permittivity is from r²SCAN in VASP.", "check_against_measurements": {"summary": "Barriers for holes were compared with 18 photoemission values from three groups, mostly of simple oxides on GaN. A change of insulator within one group's values was 0.63 eV off, against 1.03 eV for predicting no change, but among the metal oxides alone it was hardly better than predicting no change. Barriers for electrons failed the same check (1.6 eV off, no better than no change), and oxynitrides, the interface's own dipole and the other properties are unchecked.", "properties": {"barrier for holes": {"bar": "missed, with an error in a change of 0.63 eV, where 0.5 was allowed and predicting no change gives 1.03", "least_change_taken_as_resolved": "0.65 eV"}}, "failed": {"barrier for electrons": "an error in a change of 1.63 eV, against a bar of 0.50 and 1.60 for predicting no change"}}, "known_limit": "Against 12 measured cases on GaN and SiC, ten of this method's conduction edges were within about 0.8 eV, as often high as low. MgO's was about 3 eV too low, and that of an oxide of Al and Ti 1.5 eV too high. So a change in the barrier for electrons between insulators was no better than predicting none. Where our DFT code holds a lanthanide's 4f shell in the core, it uses pslibrary's PAW files with an added f projector. That projector was set by agreement with VASP, so a repeat in VASP isn't wholly independent.", "caveats": ["The learned potential treated Nd as La. DFT has Nd with its 4f shell in the core, so the edges leave out any 4f levels.", "By our own rule, a cell is partly crystallised if its cations' strongest Bragg peak is over half a perfect crystal's. Glassy ones have 0.15 to 0.4 of it, and some lie between.", "The hybrid's gaps of these glasses can miss those of real films by about 2 eV either way. Silica's is 9.9 eV against a measured 8.9 (Afanas'ev and Stesmans, 2000), and MgO's barriers on GaN are 2.3 eV for holes and 0.1 for electrons, against a measured 1.2 and 2.8 (Supardan and colleagues, 2019)."], "quench_ps": 13.8, "partly_crystallised": false, "density_g_cm3": 5.97, "optical_permittivity_zz": 3.796, "gap_ev": {"r2scan": 4.274, "hse06": 5.235, "dielectric_dependent_pbe0": 6.093, "dielectric_dependent_pbe0_with_vibrations": 5.867}, "cations": {"Al": {"anions_around": 4.0, "median_bond_angstrom": 1.766}, "Nd": {"anions_around": 6.714, "median_bond_angstrom": 2.435}}, "largest_force_left_ev_angstrom": 0.029, "structure_from_learned_potential": {"lattice_angstrom": [[11.598, 0.0, 0.0], [0.0, 11.598, 0.0], [0.0, 0.0, 11.598]], "sites_fractional": [["O", 0.1116, 0.1437, 0.8277], ["Nd", 0.7297, 0.5402, 0.9307], ["O", 0.9318, 0.4846, 0.8954], ["O", 0.6774, 0.1863, 0.7771], ["Nd", 0.488, 0.3472, 0.0714], ["Nd", 0.7223, 0.5688, 0.6216], ["O", 0.6004, 0.9083, 0.7609], ["Nd", 0.3674, 0.9059, 0.4067], ["O", 0.5357, 0.5403, 0.0128], ["O", 0.1731, 0.9363, 0.5378], ["Al", 0.799, 0.151, 0.6899], ["O", 0.6811, 0.7696, 0.5946], ["Nd", 0.3886, 0.5779, 0.8804], ["O", 0.7973, 0.2475, 0.402], ["O", 0.5383, 0.5232, 0.5329], ["Al", 0.5634, 0.8248, 0.2401], ["Al", 0.5947, 0.3181, 0.7826], ["Nd", 0.0595, 0.9412, 0.3433], ["O", 0.1245, 0.3538, 0.9989], ["Nd", 0.9441, 0.1627, 0.2029], ["O", 0.1705, 0.781, 0.3185], ["O", 0.2085, 0.2429, 0.5605], ["Nd", 0.5162, 0.0725, 0.6504], ["Al", 0.0703, 0.8438, 0.6026], ["O", 0.8283, 0.6666, 0.7751], ["O", 0.3766, 0.7674, 0.94], ["O", 0.0461, 0.7326, 0.0305], ["O", 0.5966, 0.7141, 0.3394], ["O", 0.2555, 0.6603, 0.7488], ["Nd", 0.0274, 0.5867, 0.739], ["Nd", 0.0283, 0.989, 0.9402], ["O", 0.1301, 0.3891, 0.7439], ["Al", 0.5541, 0.7855, 0.679], ["O", 0.1065, 0.5137, 0.2562], ["O", 0.1037, 0.7021, 0.572], ["O", 0.3426, 0.4376, 0.6304], ["O", 0.7511, 0.0723, 0.5666], ["O", 0.9132, 0.5162, 0.5988], ["O", 0.9178, 0.1552, 0.005], ["Nd", 0.0857, 0.1005, 0.6312], ["Nd", 0.2818, 0.8709, 0.7935], ["Al", 0.8104, 0.4893, 0.2289], ["Al", 0.4696, 0.3879, 0.5576], ["O", 0.4236, 0.8187, 0.6079], ["O", 0.4709, 0.3372, 0.8717], ["O", 0.1406, 0.4808, 0.5124], ["Nd", 0.7537, 0.8493, 0.4192], ["O", 0.8762, 0.0595, 0.7809], ["Nd", 0.0384, 0.5295, 0.0632], ["Nd", 0.8178, 0.865, 0.7367], ["O", 0.9327, 0.88, 0.5509], ["O", 0.999, 0.1351, 0.451], ["O", 0.1397, 0.2148, 0.2126], ["O", 0.6792, 0.4402, 0.7651], ["O", 0.2228, 0.9456, 0.979], ["O", 0.5494, 0.6725, 0.7814], ["O", 0.4201, 0.8456, 0.1951], ["Nd", 0.2301, 0.7797, 0.1114], ["Al", 0.2006, 0.385, 0.6097], ["O", 0.308, 0.3793, 0.1924], ["O", 0.6702, 0.4184, 0.2073], ["O", 0.6955, 0.3299, 0.9813], ["Al", 0.2099, 0.2924, 0.1057], ["O", 0.8371, 0.5928, 0.1214], ["O", 0.2574, 0.5844, 0.0877], ["Nd", 0.8709, 0.8006, 0.1178], ["O", 0.5369, 0.0125, 0.9953], ["Al", 0.2561, 0.5188, 0.2284], ["Nd", 0.5698, 0.8225, 0.9566], ["O", 0.4391, 0.084, 0.4672], ["Nd", 0.371, 0.0397, 0.1044], ["O", 0.4659, 0.3358, 0.4153], ["O", 0.5839, 0.9458, 0.3331], ["O", 0.9138, 0.7823, 0.3163], ["Nd", 0.3008, 0.6292, 0.5559], ["O", 0.4632, 0.1853, 0.2126], ["O", 0.8329, 0.0181, 0.3388], ["Nd", 0.974, 0.2929, 0.8629], ["O", 0.3484, 0.0663, 0.7488], ["Nd", 0.9464, 0.3629, 0.4803], ["O", 0.6649, 0.8116, 0.1311], ["O", 0.5233, 0.2824, 0.6497], ["O", 0.2649, 0.0252, 0.2969], ["O", 0.0044, 0.9684, 0.148], ["O", 0.8836, 0.3676, 0.1619], ["Nd", 0.2881, 0.2416, 0.8247], ["Nd", 0.5318, 0.5295, 0.3327], ["Nd", 0.6087, 0.1512, 0.3363], ["Al", 0.7469, 0.3145, 0.1207], ["O", 0.8464, 0.5164, 0.3703], ["Al", 0.8477, 0.1144, 0.453], ["O", 0.8031, 0.8994, 0.944], ["O", 0.3171, 0.2209, 0.0212], ["O", 0.9051, 0.2514, 0.6515], ["O", 0.7247, 0.1721, 0.1586], ["Nd", 0.0293, 0.6341, 0.3927], ["Nd", 0.3018, 0.2185, 0.3627], ["O", 0.3404, 0.5765, 0.3405], ["Nd", 0.7228, 0.0896, 0.9618], ["O", 0.0709, 0.8785, 0.7518]]}, "structure_after_r2scan": {"lattice_angstrom": [[11.113, -0.283, 0.355], [-0.283, 11.743, -0.062], [0.355, -0.062, 11.364]], "sites_fractional": [["O", 0.1163, 0.1541, 0.8262], ["Nd", 0.7316, 0.5393, 0.9258], ["O", 0.9345, 0.4877, 0.9001], ["O", 0.6725, 0.1852, 0.7794], ["Nd", 0.4878, 0.3464, 0.0712], ["Nd", 0.7376, 0.571, 0.6083], ["O", 0.6144, 0.9073, 0.7645], ["Nd", 0.3544, 0.9164, 0.4021], ["O", 0.5333, 0.5404, 0.0298], ["O", 0.183, 0.9472, 0.5338], ["Al", 0.8004, 0.1511, 0.688], ["O", 0.6922, 0.7638, 0.5954], ["Nd", 0.3798, 0.576, 0.907], ["O", 0.8047, 0.2417, 0.3879], ["O", 0.5466, 0.5221, 0.5307], ["Al", 0.5535, 0.83, 0.2397], ["Al", 0.6004, 0.3211, 0.7779], ["Nd", 0.0501, 0.9497, 0.3408], ["O", 0.135, 0.3694, 0.9901], ["Nd", 0.9316, 0.1586, 0.1988], ["O", 0.1613, 0.7917, 0.3185], ["O", 0.2388, 0.2211, 0.6048], ["Nd", 0.5247, 0.065, 0.6459], ["Al", 0.0895, 0.8383, 0.5965], ["O", 0.8318, 0.6678, 0.7792], ["O", 0.3707, 0.7658, 0.9512], ["O", 0.0449, 0.7199, 0.0244], ["O", 0.5721, 0.7262, 0.3486], ["O", 0.2497, 0.6505, 0.7664], ["Nd", 0.0363, 0.5933, 0.746], ["Nd", 0.0274, 0.0016, 0.9382], ["O", 0.1075, 0.4091, 0.717], ["Al", 0.5616, 0.7832, 0.688], ["O", 0.0843, 0.5215, 0.2759], ["O", 0.1396, 0.7023, 0.5665], ["O", 0.3407, 0.4377, 0.6268], ["O", 0.7468, 0.07, 0.5668], ["O", 0.9423, 0.5404, 0.5748], ["O", 0.919, 0.1627, 0.9995], ["Nd", 0.0815, 0.0935, 0.6352], ["Nd", 0.2813, 0.8608, 0.8049], ["Al", 0.8017, 0.4859, 0.2375], ["Al", 0.4735, 0.3834, 0.5563], ["O", 0.4293, 0.8151, 0.6183], ["O", 0.4719, 0.3548, 0.8694], ["O", 0.1564, 0.3731, 0.4585], ["Nd", 0.7368, 0.8533, 0.4161], ["O", 0.8834, 0.0599, 0.7671], ["Nd", 0.0344, 0.528, 0.0715], ["Nd", 0.8287, 0.8592, 0.7346], ["O", 0.9468, 0.8544, 0.5417], ["O", 0.0084, 0.1309, 0.4523], ["O", 0.1286, 0.2201, 0.2085], ["O", 0.6959, 0.4399, 0.751], ["O", 0.218, 0.9433, 0.983], ["O", 0.5454, 0.6727, 0.7919], ["O", 0.4098, 0.8556, 0.1942], ["Nd", 0.2215, 0.7814, 0.1152], ["Al", 0.2027, 0.3648, 0.6007], ["O", 0.3022, 0.3876, 0.1932], ["O", 0.6591, 0.4065, 0.2111], ["O", 0.6991, 0.3321, 0.9761], ["Al", 0.2072, 0.2989, 0.0984], ["O", 0.8283, 0.5882, 0.1262], ["O", 0.2506, 0.5884, 0.102], ["Nd", 0.8708, 0.7946, 0.1116], ["O", 0.5382, 0.0094, 0.0036], ["Al", 0.2438, 0.5201, 0.2455], ["Nd", 0.5667, 0.8259, 0.9617], ["O", 0.4406, 0.085, 0.4716], ["Nd", 0.3595, 0.0478, 0.1027], ["O", 0.4676, 0.3339, 0.4117], ["O", 0.5826, 0.9524, 0.3296], ["O", 0.8958, 0.7819, 0.3108], ["Nd", 0.334, 0.6308, 0.5729], ["O", 0.4509, 0.1927, 0.2126], ["O", 0.8396, 0.0161, 0.3389], ["Nd", 0.9831, 0.3037, 0.8568], ["O", 0.3653, 0.0497, 0.7706], ["Nd", 0.9519, 0.3695, 0.4694], ["O", 0.6605, 0.7999, 0.1281], ["O", 0.5213, 0.277, 0.6495], ["O", 0.252, 0.0332, 0.2941], ["O", 0.9979, 0.9692, 0.143], ["O", 0.8858, 0.3716, 0.1667], ["Nd", 0.3099, 0.2299, 0.8076], ["Nd", 0.5309, 0.5335, 0.3293], ["Nd", 0.5954, 0.1634, 0.3356], ["Al", 0.7485, 0.314, 0.1158], ["O", 0.8141, 0.5207, 0.3847], ["Al", 0.8498, 0.1172, 0.4501], ["O", 0.816, 0.9063, 0.9432], ["O", 0.3163, 0.2211, 0.016], ["O", 0.9071, 0.2573, 0.645], ["O", 0.718, 0.1721, 0.1515], ["Nd", 0.0132, 0.6574, 0.4024], ["Nd", 0.2836, 0.2271, 0.3619], ["O", 0.3329, 0.5745, 0.3589], ["Nd", 0.7235, 0.0895, 0.956], ["O", 0.0718, 0.8773, 0.7493]]}, "run_times": ["r²SCAN and HSE06 on the channel's crystal in our DFT code (8 atoms): 8 s on 16 vCPUs (Intel Xeon).", "melt, quench and vibrations of the glass with PET-MAD, 6 runs (100 atoms): 1,075 to 3,062 s each on 4 vCPUs (AMD EPYC, Intel Xeon).", "r²SCAN relaxation of the glass in our DFT code, 6 runs (100 atoms): 158 to 390 s each on 16 vCPUs (AMD EPYC, Intel Xeon).", "levels of the glass in our DFT code, once with HSE06 and twice with dielectric-dependent PBE0, 6 runs (100 atoms): 225 to 413 s each on 16 vCPUs (AMD EPYC, Intel Xeon).", "melt and quench of the insulator on the channel with PET-MAD, 10 runs (280 atoms): 734 to 1,767 s each on 16 vCPUs (AMD EPYC, Intel Xeon).", "r²SCAN relaxation of the stack in our DFT code, 10 runs (376 atoms): 254 to 969 s each on 16 vCPUs (AMD EPYC, Intel Xeon)."]}